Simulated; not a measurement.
{"formula": "Ba2BiInO6", "space_group": "Fm-3m", "property": "surface energy and work function", "of": {"face": "(1 0 0)", "terminations": ["Ba2O2, with BiInO4 at 2.12 Å beneath it as cut", "BiInO4, with Ba2O2 at 2.12 Å beneath it as cut"]}, "method": {"name": "r²SCAN on a slab", "program": "dft", "known_error": "In our r²SCAN tests, work functions were 0.2 eV too low on average and up to 0.7 (37 faces of 16 crystals), and five elements' mean surface energies within 21% of measurement; compounds' are untested."}, "notes": ["The surface stress is rough: in our test on one face of a metal, it went from 0.8 to 1.9 N/m with the mesh and the thickness.", "The cut breaks 22.3 Ba–O (2.99 Å), 2.8 Bi–O (2.09 Å) and 2.8 In–O (2.14 Å) bonds per nm², for the two new faces together.", "The slab's two sides differ, so its energy and stress are their means, and any pair of numbers is in the order of the terminations.", "The slab is bare and stoichiometric. A learned potential (PET-OMat) chose its cut and starting positions, from which r²SCAN relaxed it, with its middle held. A reconstruction may have been missed, and no other thickness was tried.", "The values leave out spin–orbit coupling.", "The remaining notes are on the crystal's structure and ground state.", "The ground state's two gaps alone don't show whether spin–orbit coupling has inverted the bands.", "The gap of an oxide of Zn, Cd, In or tetravalent Sn in r²SCAN is often half the real one."], "caution": "Some of these results are doubtful; see the notes after them.", "values": {"mean_surface_energy_J_per_m2": 1.05, "work_function_eV": [3.92, 5.63], "mean_tensile_surface_stress_averaged_over_directions_N_per_m": 1.2, "outer_atoms_move_out_from_slab_middle_A": [{"O": 0.01, "Ba": -0.2}, {"Bi": -0.04, "In": -0.01, "O": -0.11}]}, "structure": {"cell": {"a": 8.463}, "sites": [["Ba", "8c", 0.25, 0.25, 0.25], ["Bi", "4a", 0, 0, 0], ["In", "4b", 0.5, 0.5, 0.5], ["O", "24e", 0.247, 0, 0]], "relaxed_in": "r²SCAN", "starting_structure": "a calculated one from the Materials Cloud three-dimensional crystals database, as copied in the data set Massive Atomic Diversity", "slab": {"atoms": 30, "thickness_A": 12.7, "surface_cell": {"a": 5.98, "b": 5.98, "gamma": 90.0}}}, "ground_state": {"method": "r²SCAN", "program": "dft", "energy_above_hull_meV_per_atom": 0, "magnetic_order": "none"}, "notes_on_the_results": {"notes": ["Relaxed in a learned potential, the crystal itself gains a little by distorting, which may have lowered this surface energy by up to 0.04 J/m²."]}, "run_times": {"this_property": ["The learned potential PET-OMat, first guess at the structure, which DFT may not use (10 atoms): 12 s on 4 vCPUs (Intel Xeon).", "The learned potential PET-OMat, screening and relaxations of candidate slabs, 3 runs (at most 112 atoms): from 87 s (1 face) to 5.8 min (8 faces) on 16 vCPUs, summing to 11 min.", "r²SCAN relaxation in a fixed cell, 4 runs (cell with vacuum): from 23 s (30 atoms, 49 k-points, 5 steps) to 1.8 min (60 atoms, 28 k-points, 7 steps) on 16 vCPUs (AMD EPYC), summing to 4.4 min.", "r²SCAN single point, 5 runs: from 34 s (30 atoms, 100 k-points, cell with vacuum) to 1.9 min (60 atoms, 60 k-points, cell with vacuum) on 16 vCPUs (AMD EPYC), summing to 6.4 min.", "r²SCAN single point, 2 runs (10 atoms): 1.8 min (1,600 k-points) and 3.0 min (1,540 k-points) on 4 vCPUs (AMD EPYC).", "r²SCAN single point with band energies (40 atoms, 70 k-points, bands at 22 k-points, cell with vacuum): 85 s on 16 vCPUs (Intel Xeon).", "Together these used 6.5 vCPU-hours.", "These runs were for 4 cuts of its faces together."]}}